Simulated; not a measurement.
{"material": "amorphous SiO₂/largely crystalline HfO₂ with an oxide layer of 50% Mo and 50% Pr", "family": "dipole layers between amorphous silica and largely crystalline hafnia", "design": {"dopant": "Pr", "codopant": "Mo", "share": 50}, "added_cations_1e14_per_cm2": {"Mo": 3.63, "Pr": 3.63}, "method": "Learned potentials made this structure. NEP89 quenched the two films, and PET-MAD relaxed them, and then, with every mass set to 25 u, melted the middle of the stack at 5000 K, held it at 3200 K for 4.5 ps, cooled it to 1400 K in 9 ps and then to 100 K, and relaxed it. r²SCAN in our DFT code at 500 eV (PAW, Γ point, dipole correction) then relaxed it for up to 12 steps, towards 0.12 eV/Å. Atoms tagged 0 stayed where the potentials put them, and those tagged 2 moved as one body. The undoped stacks' and crystalline oxides' values were calculated beforehand in our DFT code, with the same PAW files. A threshold shift is the vacuum step of a blank, which is the same stack with a layer of HfO₂, less this stack's. The learned potential is poor for open 4f shells, so it melted La in place of Pr, and only the DFT relaxation tells the two apart. There Pr is trivalent, with its 4f electrons held in the core, so their levels are left out of the gap.", "check_against_measurements": "This method missed its check: for six elements, differences between mean shifts were 0.32 V off, where 0.25 was allowed and predicting no change gives 0.44. That supports a large change's direction, and not its size. The other quantities are unchecked. No measured shift was compared for Mo. No measured shift was compared for Pr.", "limits": "There is no silicon channel, gate metal or fixed charge, and the layer was put at the interface by hand. The potentials have no explicit long-range electrostatics. PET-MAD's energies favour large dipoles more than r²SCAN's do, so it probably exaggerates differences between layers. The slab's free faces can set its gap. The melt's height is fixed by an assumed volume for each oxide, which the added thickness mostly repeats.", "note": "This is one small glass. Its step scatters from glass to glass by 0.6 to 1.2 V, depending on the layer, so only the mean of many is a prediction. A state's shares are as our DFT code divides it among the atoms, and another division would give other shares.", "caution": "Some of these results are doubtful; see the notes after them.", "zero_of_the_shifts": "The blank only adds HfO₂ to HfO₂, which should shift nothing, yet its vacuum step lies 0.26 ± 0.05 V from that of the stack with no layer, for an unknown cause. So the zero of these shifts is unsure by about that much, and those from the blank were mostly more negative than the measured ones.", "threshold_shift_of_all_cells_V": {"mean": -0.447, "standard_error": 0.077, "cells": 127, "mean_from_the_stack_with_no_layer": -0.185}, "left_out_of_the_mean_because": "the gap was under 0.2 eV", "r2SCAN": {"vacuum_step_hafnia_less_silica_eV": -2.724, "slab_gap_eV": 0.03, "highest_filled_state_shares": {"O": 0.95, "Si": 0.04, "Hf": 0.0, "Pr": 0.0, "Mo": 0.0}, "lowest_empty_state_shares": {"O": 0.41, "Si": 0.01, "Hf": 0.0, "Pr": 0.01, "Mo": 0.57}, "threshold_shift_V": 1.669, "largest_force_left_eV_per_angstrom": 0.467, "dopants": {"Mo": {"effective_coordination_number": 4.1, "oxygen_bond_angstrom": 1.806, "share_of_its_oxygens_on_Si": 0.17, "share_of_its_oxygens_on_Hf": 0.56}, "Pr": {"effective_coordination_number": 4.87, "oxygen_bond_angstrom": 2.385, "share_of_its_oxygens_on_Si": 0.35, "share_of_its_oxygens_on_Hf": 0.65}}, "Si_O_Si_bridges": 42, "oxygens_on_one_Si": 12, "O_O_bonds": 0}, "structure_from_the_learned_potentials": {"cell_angstrom": [10.5, 10.5, 30.0], "elements": "O Si O O O Si Si Si Si O O Si O O Si O O Si O O O Si O O O O O Si Si Si O O O O O Si O Si O Si O O O Si Si O O O Si Si O O Si O Si O O O O O O Si O O Si O O O O O O Si Hf O O Hf O Hf O Hf O O Hf O Hf O O O O O Hf Hf Hf O O Hf O O O Hf O Hf O Hf O O O O Hf Hf Hf Hf O Hf O O O Hf O O O O O Hf O Hf O O O O Hf O O O O Hf O O O O O Hf O O Pr Mo Pr Pr O O O O O O O O Pr O O O O O Mo O Mo O Mo O O O", "tags": "00010110100001111010110111100011010001011100000110011110100001100101011122221121112222111111222122112222111122111222211221212211111221112122221111111111111111111111111111", "positions_angstrom": [[9.705, 2.914, 5.145], [5.353, 4.503, 6.556], [2.316, 9.972, 5.67], [6.181, 3.436, 10.317], [0.91, 6.389, 7.486], [4.077, 8.26, 12.684], [5.705, 10.427, 11.528], [0.956, 6.766, 5.886], [2.552, 3.634, 12.499], [6.154, 0.969, 7.751], [7.594, 1.298, 5.583], [10.492, 2.656, 8.295], [0.578, 3.699, 7.2], [10.453, 8.356, 11.374], [4.872, 2.582, 10.723], [1.697, 7.422, 9.748], [1.713, 9.98, 10.286], [9.18, 1.547, 5.922], [5.542, 10.143, 9.927], [6.654, 5.392, 6.176], [1.126, 3.842, 11.777], [1.538, 8.487, 10.883], [1.204, 1.643, 8.673], [9.894, 7.07, 13.503], [7.09, 9.958, 12.184], [9.417, 8.642, 15.704], [7.996, 7.23, 11.739], [7.882, 5.614, 7.182], [3.874, 9.891, 6.206], [2.011, 6.292, 8.671], [4.058, 8.111, 14.285], [6.234, 5.976, 10.163], [5.508, 2.968, 6.039], [3.726, 3.453, 11.402], [10.183, 0.298, 5.572], [0.75, 9.684, 6.135], [4.953, 0.424, 5.504], [9.608, 7.043, 11.886], [9.308, 1.839, 7.52], [2.443, 1.594, 14.691], [9.803, 0.26, 9.815], [5.514, 1.526, 11.768], [0.666, 5.363, 5.063], [6.073, 1.426, 6.186], [3.725, 6.947, 6.369], [9.153, 5.271, 6.337], [5.13, 4.514, 8.177], [1.764, 4.935, 9.516], [0.501, 4.523, 10.471], [10.303, 4.247, 5.879], [4.221, 5.457, 5.911], [10.08, 3.46, 9.663], [0.741, 0.125, 9.095], [6.744, 5.152, 12.676], [6.332, 4.638, 9.252], [3.804, 10.355, 7.77], [1.432, 8.146, 14.912], [2.442, 7.147, 5.433], [4.506, 8.368, 6.132], [0.769, 9.697, 7.768], [0.193, 8.203, 5.669], [6.569, 6.448, 11.643], [5.321, 7.317, 12.182], [7.91, 7.113, 7.832], [4.909, 0.551, 8.72], [2.586, 8.053, 12.056], [7.689, 4.542, 8.403], [4.244, 1.835, 9.442], [3.37, 6.848, 7.965], [4.449, 9.774, 12.305], [10.089, 5.75, 11.055], [10.409, 8.331, 14.426], [0.898, 6.509, 24.498], [0.89, 2.507, 22.93], [0.898, 5.032, 23.114], [4.396, 1.255, 24.511], [6.399, 7.021, 16.792], [3.079, 9.495, 15.757], [2.647, 5.359, 24.93], [2.653, 4.975, 19.319], [6.152, 3.766, 21.308], [8.653, 0.632, 20.222], [6.145, 3.919, 23.404], [6.148, 0.107, 24.937], [0.894, 1.252, 24.51], [7.894, 10.286, 23.116], [5.98, 1.329, 20.413], [2.6, 3.746, 21.242], [2.591, 8.971, 21.256], [2.906, 6.487, 20.74], [2.436, 10.148, 19.332], [4.494, 2.542, 20.776], [7.896, 6.508, 24.501], [4.392, 7.756, 22.923], [0.896, 10.287, 23.109], [1.107, 2.343, 20.806], [2.644, 2.549, 24.885], [7.891, 2.509, 22.925], [4.21, 9.093, 19.285], [9.82, 0.261, 15.645], [6.148, 7.798, 24.878], [7.895, 1.257, 24.509], [4.397, 10.284, 23.122], [2.646, 3.917, 23.409], [0.904, 3.38, 19.127], [9.704, 3.382, 21.211], [10.429, 2.272, 16.2], [3.027, 4.772, 13.492], [6.146, 9.17, 23.406], [9.645, 9.173, 23.395], [9.62, 4.584, 19.527], [4.907, 7.894, 17.74], [5.477, 2.045, 17.147], [4.396, 6.503, 24.506], [2.64, 7.801, 24.876], [9.638, 2.553, 24.887], [7.892, 7.758, 22.916], [1.06, 7.567, 20.819], [5.982, 7.028, 19.713], [9.647, 5.364, 24.928], [4.395, 5.032, 23.115], [2.581, 10.468, 17.443], [9.646, 7.804, 24.866], [4.445, 7.847, 20.828], [4.392, 2.505, 22.925], [2.644, 9.17, 23.401], [10.129, 9.794, 13.686], [3.14, 7.829, 16.828], [0.678, 5.904, 19.79], [6.153, 8.882, 21.384], [7.733, 7.738, 20.729], [9.647, 0.109, 24.926], [6.146, 5.357, 24.929], [9.671, 8.659, 21.19], [7.931, 3.426, 19.152], [7.594, 2.358, 20.784], [2.641, 0.107, 24.929], [9.777, 0.067, 17.707], [7.895, 5.036, 23.113], [0.898, 7.758, 22.912], [6.143, 2.55, 24.88], [9.644, 3.921, 23.41], [2.93, 1.298, 20.393], [2.686, 2.81, 15.79], [2.765, 6.068, 15.303], [7.303, 3.679, 13.65], [9.135, 0.393, 11.858], [6.914, 8.853, 15.178], [8.313, 8.722, 19.034], [7.989, 0.422, 15.187], [8.113, 4.252, 15.004], [1.927, 4.85, 17.313], [4.254, 3.686, 19.173], [9.614, 4.73, 17.439], [4.061, 6.096, 18.384], [0.622, 0.517, 20.113], [6.176, 4.979, 18.357], [2.23, 2.192, 13.232], [5.127, 9.445, 16.403], [0.561, 4.753, 15.073], [8.401, 5.97, 20.209], [3.942, 0.937, 14.91], [0.469, 3.952, 16.584], [0.822, 8.761, 19.188], [9.626, 9.94, 19.344], [8.397, 2.652, 12.781], [4.688, 2.68, 15.812], [1.474, 0.382, 15.056], [5.875, 2.726, 14.336], [4.787, 4.413, 16.129]]}, "structure_after_r2SCAN": {"cell_angstrom": [10.5, 10.5, 30.0], "elements": "O Si O O O Si Si Si Si O O Si O O Si O O Si O O O Si O O O O O Si Si Si O O O O O Si O Si O Si O O O Si Si O O O Si Si O O Si O Si O O O O O O Si O O Si O O O O O O Si Hf O O Hf O Hf O Hf O O Hf O Hf O O O O O Hf Hf Hf O O Hf O O O Hf O Hf O Hf O O O O Hf Hf Hf Hf O Hf O O O Hf O O O O O Hf O Hf O O O O Hf O O O O Hf O O O O O Hf O O Pr Mo Pr Pr O O O O O O O O Pr O O O O O Mo O Mo O Mo O O O", "tags": "00010110100001111010110111100011010001011100000110011110100001100101011122221121112222111111222122112222111122111222211221212211111221112122221111111111111111111111111111", "positions_angstrom": [[9.705, 2.914, 5.145], [5.353, 4.503, 6.556], [2.316, 9.972, 5.67], [6.163, 3.447, 10.33], [0.91, 6.389, 7.486], [4.114, 8.231, 12.743], [5.734, 10.418, 11.538], [0.956, 6.766, 5.886], [2.509, 3.528, 12.521], [6.154, 0.969, 7.751], [7.594, 1.298, 5.583], [10.492, 2.656, 8.295], [0.578, 3.699, 7.2], [10.505, 8.368, 11.451], [4.874, 2.566, 10.738], [1.679, 7.416, 9.756], [1.746, 9.978, 10.277], [9.18, 1.547, 5.922], [5.497, 10.129, 9.948], [6.654, 5.392, 6.176], [1.107, 3.664, 11.724], [1.576, 8.491, 10.886], [1.204, 1.643, 8.673], [9.894, 7.058, 13.542], [7.144, 9.965, 12.151], [9.317, 8.513, 15.795], [8.043, 7.196, 11.732], [7.882, 5.614, 7.182], [3.874, 9.891, 6.206], [2.011, 6.292, 8.671], [3.999, 8.056, 14.341], [6.232, 5.982, 10.168], [5.508, 2.968, 6.039], [3.728, 3.386, 11.475], [10.183, 0.298, 5.572], [0.75, 9.684, 6.135], [4.953, 0.424, 5.504], [9.653, 7.035, 11.916], [9.308, 1.839, 7.52], [2.425, 1.548, 14.805], [9.835, 0.268, 9.845], [5.525, 1.512, 11.781], [0.666, 5.363, 5.063], [6.073, 1.426, 6.186], [3.725, 6.947, 6.369], [9.153, 5.271, 6.337], [5.13, 4.514, 8.177], [1.788, 4.94, 9.54], [0.526, 4.493, 10.475], [10.303, 4.247, 5.879], [4.221, 5.457, 5.911], [10.063, 3.498, 9.634], [0.748, 0.123, 9.097], [6.808, 5.111, 12.643], [6.33, 4.64, 9.252], [3.804, 10.355, 7.77], [1.358, 8.101, 15.037], [2.442, 7.147, 5.433], [4.506, 8.368, 6.132], [0.769, 9.697, 7.768], [0.193, 8.203, 5.669], [6.604, 6.434, 11.644], [5.369, 7.276, 12.264], [7.91, 7.113, 7.832], [4.909, 0.551, 8.72], [2.647, 8.069, 12.044], [7.689, 4.542, 8.403], [4.25, 1.835, 9.447], [3.37, 6.848, 7.965], [4.557, 9.738, 12.417], [10.173, 5.724, 11.144], [10.338, 8.295, 14.525], [0.825, 6.25, 24.693], [0.817, 2.248, 23.125], [0.825, 4.773, 23.309], [4.323, 0.996, 24.705], [6.314, 6.934, 17.156], [2.991, 9.39, 15.862], [2.575, 5.099, 25.125], [2.614, 4.839, 19.612], [6.057, 3.534, 21.556], [8.588, 0.564, 20.288], [6.073, 3.659, 23.599], [6.075, -0.153, 25.132], [0.822, 0.992, 24.705], [7.821, 10.026, 23.311], [5.989, 1.256, 20.388], [2.555, 3.512, 21.434], [2.438, 8.685, 21.426], [2.712, 6.202, 21.148], [2.381, 9.849, 19.637], [4.459, 2.343, 20.919], [7.824, 6.248, 24.696], [4.32, 7.496, 23.118], [0.823, 10.028, 23.304], [1.056, 2.125, 21.0], [2.572, 2.289, 25.079], [7.818, 2.249, 23.119], [4.226, 8.822, 19.581], [9.779, 0.201, 15.872], [6.076, 7.539, 25.073], [7.822, 0.997, 24.703], [4.324, 10.024, 23.316], [2.573, 3.657, 23.603], [0.854, 3.257, 19.382], [9.667, 3.181, 21.397], [10.403, 2.158, 16.464], [2.87, 4.732, 13.48], [6.073, 8.911, 23.601], [9.572, 8.913, 23.589], [9.691, 4.532, 19.798], [4.768, 7.908, 17.843], [5.562, 2.233, 17.226], [4.324, 6.244, 24.7], [2.567, 7.542, 25.07], [9.566, 2.293, 25.081], [7.819, 7.499, 23.11], [0.821, 7.288, 20.999], [6.226, 6.348, 20.342], [9.574, 5.104, 25.123], [4.322, 4.772, 23.31], [2.558, 10.083, 17.689], [9.574, 7.544, 25.06], [4.436, 7.355, 20.947], [4.32, 2.245, 23.12], [2.572, 8.91, 23.595], [10.069, 9.793, 13.866], [3.148, 7.599, 16.848], [0.797, 5.819, 19.611], [6.07, 8.576, 21.561], [7.723, 7.499, 21.017], [9.574, -0.151, 25.121], [6.074, 5.097, 25.124], [9.609, 8.689, 21.452], [7.858, 3.653, 19.47], [7.564, 2.293, 20.935], [2.569, -0.153, 25.124], [9.705, -0.2, 17.884], [7.823, 4.776, 23.308], [0.826, 7.498, 23.107], [6.07, 2.29, 25.074], [9.571, 3.661, 23.604], [2.892, 1.078, 20.558], [2.61, 2.804, 15.854], [2.606, 5.928, 15.338], [7.268, 3.633, 13.651], [9.19, 0.344, 11.921], [6.893, 8.838, 15.328], [8.25, 8.49, 19.296], [7.931, 0.357, 15.492], [8.094, 4.217, 14.995], [1.973, 4.691, 17.493], [4.216, 3.554, 19.351], [9.646, 4.623, 17.691], [4.078, 6.196, 18.991], [0.577, 0.342, 20.26], [6.002, 4.821, 18.414], [2.216, 2.105, 13.319], [5.052, 9.393, 16.522], [0.461, 4.677, 15.289], [9.201, 6.063, 21.013], [3.917, 0.909, 15.076], [0.482, 3.856, 16.799], [0.684, 8.561, 19.407], [9.541, 9.752, 19.561], [8.331, 2.494, 12.855], [4.647, 2.718, 15.896], [1.461, 0.341, 15.24], [5.771, 2.829, 14.363], [4.599, 4.498, 16.212]]}, "notes_on_the_results": {"known_limit": "Where our DFT code holds a lanthanide's 4f shell in the core, it uses pslibrary's PAW files with an added f projector. That projector was set by agreement with VASP, so a repeat in VASP isn't wholly independent. "}, "run_times": ["melt and quench of 2 cells with the learned potential PET-MAD, 64 runs (170 atoms): 4,188 to 8,327 s each on 4 vCPUs (AMD EPYC).", "r²SCAN relaxation in our DFT code, 128 runs (170 atoms): 178 to 1,289 s each on 16 vCPUs (AMD EPYC, Intel Xeon).", "HSE06 single point in our DFT code, 4 runs (170 atoms): 519 to 1,327 s each on 16 vCPUs (AMD EPYC, Intel Xeon)."]}